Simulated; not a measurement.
{"formula": "Nd(HF)(BF4)2F", "space_group": "P2_1/m", "property": "band gap", "method": {"name": "HSE06, without phonons or spin–orbit coupling", "program": "our DFT code"}, "notes": ["Real 4f levels can lie within the gap, and absorb light below it.", "Coordinates of k are in the reciprocal axes of the conventional cell.", "The remaining notes are on the crystal's structure and ground state.", "Nd is calculated as trivalent, with its 4f electrons held in the core, so their moment and levels are left out. Its PAW file is pslibrary's, regenerated with an added f projector that was set by agreement with VASP."], "structure": {"cell": {"a": 7.143, "b": 5.878, "c": 8.719, "beta": 112.97}, "sites": [["Nd", "2e", 0.2345, 0.25, 0.1574], ["B", "2e", 0.4219, 0.25, 0.8108], ["B", "2e", 0.739, 0.25, 0.5495], ["H", "2e", 0.9447, 0.25, 0.3616], ["F", "2a", 0, 0, 0], ["F", "2e", 0.2796, 0.25, 0.8868], ["F", "2e", 0.3298, 0.25, 0.6421], ["F", "2e", 0.5735, 0.25, 0.396], ["F", "2e", 0.9506, 0.25, 0.2532], ["F", "2e", 0.9196, 0.25, 0.524], ["F", "4f", 0.2683, 0.556, 0.3593], ["F", "4f", 0.4516, 0.5557, 0.1317]], "relaxed_in": "r²SCAN", "starting_structure": "a calculated one from the Materials Project"}, "values": {"band_gap_eV": 10.07, "gap_type": "direct", "valence_top_at": "zone-boundary point k = (0, 0, 0.5)", "conduction_bottom_at": "zone-boundary point k = (0, 0, 0.5)", "least_direct_gap_eV": 10.07}, "ground_state": {"method": "r²SCAN", "program": "our DFT code", "energy_above_hull_meV_per_atom": 0, "band_gap_eV": 8.6, "magnetic_order_without_4f_moments": "none"}, "notes_on_the_results": {"on_the_method": {"known_error": "In our tests on 19 halides to which it gave over 6 eV, HSE06 was 2 eV narrower than the measured gap on average."}}, "run_times": {"this_property": ["Our DFT code, HSE06 single point with band energies (28 atoms, 24 k-points, bands at 4 k-points): 5.9 min on 16 vCPUs (AMD EPYC)."]}}